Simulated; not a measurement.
{"formula": "Bi5Ru2O12", "space_group": "C2/m", "property": "Bader charges", "method": {"name": "r²SCAN, with Bader's analysis of the density", "program": "our DFT code", "known_error": "In our tests on over 100 crystals, our DFT code's and VASP's mean charges of an element differed by 0.01 e in the median, and by about 0.3 e at most, in perchlorates, where our DFT code's match a calculation with all the electrons."}, "notes": ["Sites are numbered by element in the order of the structure's list, and are given only where an element's atoms differ by 0.05 e or more.", "A Bader charge is not an oxidation state: in a salt it's usually smaller, and in an alloy it also counts how the atoms share the space.", "Our own script averages the atoms' charges, and gives any maximum of the density on a bond between two like atoms of a non-metal or metalloid to those atoms.", "The values leave out spin–orbit coupling.", "The remaining notes are on the crystal's structure and ground state.", "The ground state's band edges weren't searched for again with spin–orbit coupling, so its gap with that may be too wide. The ground state's two gaps alone don't show whether spin–orbit coupling has inverted the bands.", "The magnetic orders were compared without spin–orbit coupling, which is strong on Ru, and can change which is lowest.", "r²SCAN can choose the wrong magnetic order, or give one to a crystal that really has none."], "caution": "The crystal's structure or ground state is in some doubt; see the notes after the results.", "values": {"mean_charges_e": {"Bi": 2.0, "Ru": 1.91, "O": -1.15}, "charges_of_unlike_sites_e": {"O1": -1.04, "O2": -1.08, "O3": -1.26, "O4": -1.14}, "mean_basin_volumes_Å3": {"Bi": 17.8, "Ru": 10.4, "O": 13.6}}, "structure": {"cell": {"a": 12.797, "b": 5.94, "c": 7.562, "beta": 107.76}, "sites": [["Bi", "2a", 0, 0, 0], ["Bi", "4i", 0.3051, 0, 0.1466], ["Bi", "4i", 0.3063, 0, 0.6701], ["Ru", "4h", 0, 0.2359, 0.5], ["O", "4i", -0.0025, 0, 0.6851], ["O", "4i", 0.4988, 0, 0.6689], ["O", "8j", 0.1542, 0.2509, 0.0813], ["O", "8j", 0.1596, 0.2522, 0.5887]], "relaxed_in": "r²SCAN", "starting_structure": "a calculated one from the Alexandria database"}, "ground_state": {"method": "r²SCAN", "program": "our DFT code", "energy_above_hull_meV_per_atom": 22, "magnetic_order": "antiferromagnetic"}, "notes_on_the_results": {"notes": ["The remaining notes are on the crystal's structure and ground state.", "Without a U, the gap in r²SCAN of a compound with moments on an open d shell can be several times too narrow."]}, "run_times": {"this_property": ["Our DFT code, r²SCAN single point with Bader charges (38 atoms, 80 k-points, spin-polarised): 1.8 min on 16 vCPUs (AMD EPYC)."]}}